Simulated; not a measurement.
{"formula": "MgSiAs2", "space_group": "I-42d", "property": "phonon-limited carrier mobility", "of": {"carriers": "holes"}, "method": {"name": "Iterated Boltzmann equation with all phonons and electron–phonon matrix elements in PBEsol at the structure given, dipoles and quadrupoles included, on bands that our own script fitted to HSE06's, with spin–orbit coupling in the bands but not in the permittivities", "program": "ABINIT 10.8.3, and our DFT code for HSE06's bands", "known_error": "It leaves out defects, dopants and two-phonon scattering, and in our tests on ten mobilities it gave 0.7 to 3.2 times the measured value, and typically 1.7 times."}, "notes": ["The conductivity mass is the harmonic mean over three axes.", "Values without an axis are means over directions.", "The acoustic phonons' share is that of the resistivity's mean over directions, on the coarser mesh of wavevectors.", "The remaining notes are on the crystal's structure and ground state.", "The gap in r²SCAN is typically 20 to 30% too narrow, by our tests."], "caution": "Some of these results are doubtful; see the notes after them.", "values": {"drift_mobility_300K_cm2_per_V_s": 450, "drift_mobility_by_axis_300K_cm2_per_V_s": {"a": 340, "c": 670}, "weighted_mobility_300K_cm2_per_V_s": 100, "diffusion_coefficient_300K_cm2_per_s": 12, "momentum_relaxation_time_300K_fs": 100, "acoustic_branches_share_of_resistance_to_nearest_5_percent": 5, "conductivity_mass_300K_in_electron_masses": 0.39, "conductivity_mass_by_axis_300K_in_electron_masses": {"a": 0.54, "c": 0.25}, "density_of_states_mass_of_all_valleys_300K_in_electron_masses": 0.37, "effective_density_of_states_300K_1e19_per_cm3": 0.55, "modelled_seebeck_coefficient_at_1e18_per_cm3_300K_microvolt_per_K": 310, "modelled_highest_power_factor_300K_microwatt_per_cm_K2": 11, "electronic_permittivity": 8.8, "static_permittivity": 11.1, "highest_phonon_energy_meV": 51}, "structure": {"cell": {"a": 5.917, "c": 10.686}, "sites": [["Mg", "4a", 0, 0, 0], ["Si", "4b", 0, 0, 0.5], ["As", "8d", 0.2865, 0.25, 0.125]], "relaxed_in": "r²SCAN", "starting_structure": "a calculated one from the Materials Project"}, "ground_state": {"method": "r²SCAN", "program": "our DFT code", "energy_above_hull_meV_per_atom": 0, "magnetic_order": "none"}, "notes_on_the_results": {"notes": ["The holes lie in one valley at Γ. The band's next maximum is 0.35 eV further from the gap, in four valleys near k = (0.6, 0, 0) in the cell's reciprocal vectors. The valleys' places and number are PBEsol's.", "The permittivities are PBEsol's, with its gap widened by 0.70 eV, as much as HSE06 widens it between PBEsol's edges. 1/ε∞ − 1/ε₀, together with the polar phonons' energy, sets how strongly those of long wavelength scatter. At shorter wavelengths the scattering keeps more of PBEsol's own screening.", "The Seebeck coefficient and the power factor are from a model with these carriers alone, in which the conductivity is a power of the energy, fitted to the Boltzmann equation's solution. The power factor is the highest within the doping that the model covers, at about 6 × 10¹⁸ per cm³. The model leaves out scattering by dopants, screening by their carriers, and phonon drag. In our tests on 19 samples of seven crystals, within the doping that it covers, it gave 0.3 to 1.4 times the measured Seebeck coefficients, and typically 0.8 times. It gave 1.2 to 6 times four measured power factors. With a third as many wavevectors the power factor is 20% higher.", "With PBEsol's own bands (conductivity mass 0.37 mₑ) and electronic permittivity (10.2), the mobility would be about 1.3 times as high. With a third as many wavevectors for the carriers, the mobility is 6% higher. That is for the mean. The coarser mesh gives 370 in the basal plane and 700 along c."]}, "run_times": {"this_property": ["ABINIT, PBEsol search for band valleys with its ground state (8 atoms, bands with spin–orbit coupling): 17 min on 32 vCPUs (AMD EPYC).", "ABINIT, PBEsol DFPT electron–phonon coupling with its ground state and iterative Boltzmann mobilities (8 atoms, 3×3×3 q-mesh, k-meshes up to 38×38×38 near the band edge, bands with spin–orbit coupling): 63 min on 60 vCPUs (Intel Xeon)."]}}